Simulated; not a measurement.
{"formula": "La3Ni4Sn4", "space_group": "Immm", "property": "Mössbauer parameters", "of": {"nucleus": "119Sn"}, "method": {"name": "r²SCAN", "program": "dft", "known_error": "In our tests its isomer shifts missed 27 measured ones by 0.12 mm/s on average, and its splittings were typically a quarter off, and too large for tin(II)."}, "notes": ["The parameters are for atoms at rest. Velocities are for the γ ray of 23.87 keV. The splitting has the sign of eQVzz, for the excited level's tabulated quadrupole moment Q of −132 mb (Stone, IAEA, INDC(NDS)-0833, 2021). A site's number counts its element's sites in the structure's order.", "The isomer shift is against CaSnO₃ or SnO₂, from the density at the nucleus by a straight line that is fitted to the measured shifts of 27 sites. How well it ranks similar crystals hasn't been tested.", "Spin–orbit coupling is left out, which can move the gradients at and beside Sn. In our tests it moved some heavy elements' by next to nothing, and Bi's in Bi₂Se₃ by over half.", "Where the asymmetry is near 1, the signs and Vzz's axis say little."], "structure": {"cell": {"a": 4.398, "b": 4.488, "c": 25.37}, "sites": [["La", "2a", 0, 0, 0], ["La", "4j", 0.5, 0, 0.3455], ["Ni", "4i", 0, 0, 0.2497], ["Ni", "4j", 0.5, 0, 0.1001], ["Sn", "4i", 0, 0, 0.4435], ["Sn", "4j", 0.5, 0, 0.2]], "relaxed_in": "r²SCAN", "starting_structure": "a calculated one from the Alexandria database"}, "values": {"sites": {"Sn1": {"isomer_shift_mm_per_s": 1.8, "quadrupole_splitting_mm_per_s": 1.21, "Vzz_1e21_V_per_m2": 12.7, "asymmetry": 1.0}, "Sn2": {"isomer_shift_mm_per_s": 1.69, "quadrupole_splitting_mm_per_s": -0.15, "Vzz_1e21_V_per_m2": 1.71, "asymmetry": 0.64, "Vzz_axis": "along b"}}, "mean_isomer_shift_mm_per_s": 1.75}, "ground_state": {"method": "r²SCAN", "program": "dft", "energy_above_hull_meV_per_atom": 34, "magnetic_order": "none"}, "notes_on_the_results": {"notes": ["At Sn1 the asymmetry is so near 1 that the quadrupole splitting and Vzz have no sign.", "At Sn2, a coarser mesh of k-points changes the quadrupole splitting by 0.01 mm/s.", "By Löwdin's projections, Sn1's valence shell holds 1.38 s and 3.13 p electrons, of which the p orbital along the axis of Vzz holds 1.12 electrons, and the two across it 1.00 each on average; Sn2's valence shell holds 1.41 s and 3.15 p electrons, of which the p orbital along the axis of Vzz holds 1.04 electrons, and the two across it 1.06 each on average. These counts move charge from anions to cations, so they compare only between sites with like neighbours, and to about 0.03 electron. In our tests an imbalance of under 0.2 electron followed the gradient poorly. In a few test crystals an s electron was worth about +3.6 mm/s of shift, and a p electron −0.4."]}, "run_times": {"this_property": ["r²SCAN single point with electric field gradients, 2 runs (11 atoms): 22 s (432 k-points) and 24 s (768 k-points) on 16 vCPUs (AMD EPYC).", "r²SCAN single point (11 atoms, 432 k-points): 30 s on 16 vCPUs (AMD EPYC).", "Together these used 20 vCPU-minutes."]}}